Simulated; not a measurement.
{"formula": "MgAg2", "space_group": "I4/mmm", "property": "Bader charges", "method": {"name": "r²SCAN, with Bader's analysis of the density", "program": "our DFT code", "known_error": "In our tests on over 100 crystals, our DFT code's and VASP's mean charges of an element differed by 0.01 e in the median, and by about 0.3 e at most, in perchlorates, where our DFT code's match a calculation with all the electrons."}, "notes": ["A Bader charge is not an oxidation state: in a salt it's usually smaller, and in an alloy it also counts how the atoms share the space.", "Our own script averages the atoms' charges, and gives any maximum of the density on a bond between two like atoms of a non-metal or metalloid to those atoms.", "Electrons between the atoms, as in an electride, count as an atom's unless the density has a maximum there."], "values": {"mean_charges_e": {"Mg": 1.57, "Ag": -0.78}, "mean_basin_volumes_Å3": {"Mg": 6.2, "Ag": 23.4}}, "structure": {"cell": {"a": 3.368, "c": 9.347}, "sites": [["Mg", "2a", 0, 0, 0], ["Ag", "4e", 0, 0, 0.3349]], "relaxed_in": "r²SCAN", "starting_structure": "a calculated one from the Alexandria database"}, "ground_state": {"method": "r²SCAN", "program": "our DFT code", "energy_above_hull_meV_per_atom": 15, "magnetic_order": "none"}, "run_times": {"this_property": ["Our DFT code, r²SCAN single point with Bader charges (3 atoms, 4,000 k-points): 11 s on 4 vCPUs (AMD EPYC)."]}}